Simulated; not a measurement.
{"material": "amorphous Ge₃₈Si₂₅Te₂₉Se₈", "family": "selector and phase-change alloys", "design": {"base": "Ge", "second": "Te", "second_percent": 29, "third": "Si", "third_percent": 25, "fourth": "Se", "fourth_percent": 8}, "nominal_atomic_percent": {"Ge": 38.0, "Se": 8.0, "Si": 25.0, "Te": 29.0}, "method": "One cell of this glass, which learned potentials quenched from the melt and DFT then relaxed. One cell's values scatter about the glass's. The melts were cooled under a load, which was chosen to bring six trial glasses near their measured densities. So fast a quench leaves more disorder than a real glass has, and the composition may really crystallise or unmix. VASP then calculated the cells in r²SCAN+rVV10 at one k-point, without spin. A cell counts as relaxed if no force is over 0.15 eV/Å. A learned potential proposes how the ions follow a strain or a field, and directions in which it slides are pinned. That can leave one cell's modulus a fifth too high. The moduli are Voigt's averages, an upper bound. Neighbours are counted within 0.4 Å of the sum of their covalent radii but not across four-membered rings, and their means are over the atoms. The mean bond length averages each kind of bond's median. The formation energy is from the elements' crystals and molecules, whose runs had their own cutoff and k-meshes, with no correction. The electrons' responses are plain r²SCAN's. The spectrum is of independent electrons on a finer mesh, with the empty bands raised by HSE06's shift. Tauc's line is fitted where α is 100,000 to 400,000 per cm. The index is at 1550 nm, from that spectrum alone. The index leaves out the defects' absorption, below the Tauc gap or under 0.25 eV in r²SCAN. A nearly gapless cell's index can be a fifth from the others'.", "check_against_measurements": {"summary": "Against measurements on chalcogenide films and glasses, this method's mean error, and its root-mean-square error in a change, were: density 3% low and 4% (32 cases, and 1 with no value); Young's modulus 14% low and 20% (32 cases); index 7% high and 11% (18 cases); dielectric constant κ 4% high and 24% (8 cases, and 2 with no value); Tauc gap 22% low and 29% (27 cases). Over amorphous materials of all sorts, they were 1% high and 2% for 50 bond lengths, and 1% high and 13% for 53 coordination numbers. Between like materials the Tauc gap did no better than predicting no change. There were too few cases to judge dielectric constant κ. No formation energy or thermal conductivity was compared.", "properties": {"density": {"bar": "met", "least_change_taken_as_resolved": "10%"}, "Young's modulus": {"bar": "missed, with an error in a change of 20%, against a bar of 13% and 44% for predicting no change", "least_change_taken_as_resolved": "22%"}, "refractive index": {"bar": "missed, with an error in a change of 11%, against a bar of 3.5% and 22% for predicting no change", "least_change_taken_as_resolved": "13%"}, "mean bond length": {"bar": "missed, with an error in a change of 2.7% among films, against a bar of 2% and 22% for predicting no change", "least_change_taken_as_resolved": "4%"}, "mean coordination number": {"bar": "missed, with an error in a change of 13% (15% among films), against a bar of 10% and 69% for predicting no change", "least_change_taken_as_resolved": "17%"}}, "failed": {"Tauc gap, between like materials": "an error in a change of 29%, against a bar of 9% and 24% for predicting no change"}}, "atoms_in_the_cell": {"Ge": 38, "Se": 8, "Si": 25, "Te": 29}, "density_g_per_cm3": 4.64, "youngs_modulus_gpa": 40.245, "mean_coordination": 3.32, "mean_bond_length_angstrom": 2.521, "formation_energy_ev_per_atom": 0.052, "refractive_index": 4.051, "tauc_gap_ev": 0.791, "bulk_modulus_gpa": 27.051, "shear_modulus_gpa": 16.072, "hse06_gap_between_levels_at_gamma_ev": 0.359, "failures": ["It gave no response to a field. Its gap in r²SCAN is under 0.25 eV, which is too narrow for a finite field."], "structure_from_the_learned_potential": {"cubic_cell_side_angstrom": 14.135, "positions_angstrom": {"Ge": [[12.75, 0.226, 0.786], [13.673, 7.995, 6.34], [0.924, 6.038, 0.541], [7.992, 10.178, 0.813], [12.338, 8.606, 10.253], [5.801, 1.042, 6.481], [2.781, 6.445, 7.547], [8.799, 6.096, 12.363], [8.984, 0.562, 6.172], [13.958, 6.465, 4.431], [14.008, 3.158, 2.975], [8.669, 10.659, 6.298], [0.04, 6.747, 10.832], [11.757, 1.94, 13.386], [7.653, 4.421, 10.806], [8.358, 6.178, 0.634], [3.119, 10.886, 12.323], [11.564, 12.12, 0.786], [8.707, 8.465, 11.674], [0.883, 10.035, 12.949], [6.593, 13.768, 13.495], [2.986, 4.498, 4.202], [5.241, 12.769, 1.224], [13.053, 13.096, 6.484], [8.455, 12.831, 7.846], [11.761, 1.083, 9.293], [3.299, 12.865, 13.817], [0.805, 7.544, 8.507], [11.485, 8.4, 1.827], [0.082, 7.74, 13.118], [12.399, 10.673, 2.656], [2.678, 0.5, 3.766], [6.593, 12.57, 9.582], [3.919, 4.207, 7.942], [0.91, 13.475, 0.215], [2.714, 13.091, 8.761], [4.698, 0.053, 9.777], [9.012, 13.181, 4.098]], "Se": [[0.504, 13.516, 11.932], [8.083, 8.087, 3.807], [4.641, 9.221, 2.881], [6.023, 6.457, 0.928], [10.542, 11.485, 4.823], [6.648, 3.355, 12.805], [8.411, 2.172, 1.75], [11.768, 11.532, 8.199]], "Si": [[11.333, 4.065, 0.235], [7.184, 10.079, 12.649], [13.443, 10.633, 9.581], [9.787, 1.038, 12.355], [13.148, 4.823, 1.459], [6.207, 10.792, 2.323], [10.377, 13.156, 9.296], [13.542, 11.53, 11.724], [9.463, 4.244, 1.638], [2.233, 10.251, 6.643], [11.904, 7.833, 13.664], [3.107, 10.978, 9.916], [1.394, 9.862, 8.79], [7.536, 12.269, 11.811], [12.472, 5.057, 11.008], [12.106, 6.322, 2.917], [2.224, 5.477, 10.971], [10.939, 9.262, 12.111], [7.917, 1.682, 13.666], [9.814, 12.901, 11.587], [11.382, 11.499, 12.61], [10.854, 7.556, 8.685], [9.102, 8.227, 1.756], [11.123, 5.772, 12.794], [6.04, 7.337, 3.035]], "Te": [[0.423, 0.221, 8.445], [12.636, 0.958, 3.257], [5.816, 2.187, 8.956], [9.357, 2.25, 10.209], [13.497, 2.8, 11.623], [0.168, 10.288, 5.224], [4.221, 6.592, 9.866], [0.74, 10.962, 1.276], [11.066, 8.075, 6.24], [8.997, 12.647, 1.199], [4.307, 0.707, 12.358], [8.473, 8.346, 9.07], [0.061, 4.067, 5.421], [3.755, 8.327, 6.032], [11.46, 1.357, 6.635], [11.323, 5.063, 8.746], [1.882, 3.452, 9.51], [4.851, 9.111, 13.067], [5.196, 0.671, 2.801], [5.541, 5.49, 4.626], [1.864, 7.037, 2.824], [2.273, 2.65, 2.095], [6.733, 11.857, 4.634], [7.751, 2.752, 5.723], [2.867, 4.884, 13.354], [3.402, 12.455, 6.313], [3.412, 2.192, 5.864], [10.305, 4.832, 3.951], [5.399, 10.285, 9.091]]}}, "structure_relaxed_by_dft": {"cubic_cell_side_angstrom": 14.076, "positions_angstrom": {"Ge": [[12.709, 0.223, 0.813], [13.631, 8.019, 6.331], [0.89, 5.972, 0.537], [7.989, 10.159, 0.812], [12.269, 8.53, 10.247], [5.786, 0.973, 6.321], [2.811, 6.353, 7.366], [8.725, 6.09, 12.266], [8.964, 0.617, 6.231], [13.884, 6.472, 4.43], [13.864, 3.106, 3.031], [8.654, 10.555, 6.301], [0.139, 6.659, 10.739], [11.756, 1.913, 13.302], [7.559, 4.504, 10.646], [8.321, 6.16, 0.61], [3.063, 10.849, 12.323], [11.557, 12.057, 0.807], [8.626, 8.461, 11.609], [0.84, 9.942, 12.937], [6.5, 13.796, 13.429], [2.896, 4.48, 4.281], [5.242, 12.743, 1.253], [12.952, 12.952, 6.412], [8.378, 12.74, 7.835], [11.798, 1.138, 9.295], [3.28, 12.817, 13.819], [0.879, 7.472, 8.436], [11.446, 8.332, 1.795], [0.069, 7.639, 13.018], [12.33, 10.572, 2.702], [2.652, 0.466, 3.778], [6.469, 12.545, 9.556], [4.226, 4.206, 7.985], [0.874, 13.328, 0.231], [2.667, 13.049, 8.809], [4.625, 0.107, 9.808], [8.915, 13.183, 4.063]], "Se": [[0.532, 13.423, 11.87], [8.032, 7.988, 3.77], [4.58, 9.161, 2.757], [5.966, 6.292, 0.913], [10.475, 11.495, 4.8], [6.497, 3.318, 12.569], [8.256, 2.257, 1.711], [11.657, 11.462, 8.202]], "Si": [[11.296, 4.047, 0.192], [7.115, 10.062, 12.61], [13.356, 10.548, 9.561], [9.725, 1.095, 12.285], [13.078, 4.771, 1.475], [6.178, 10.717, 2.309], [10.323, 13.162, 9.252], [13.464, 11.463, 11.697], [9.449, 4.233, 1.606], [2.311, 10.23, 6.684], [11.826, 7.776, 13.559], [3.078, 10.932, 9.929], [1.388, 9.808, 8.787], [7.438, 12.258, 11.76], [12.448, 5.047, 10.87], [12.044, 6.278, 2.917], [2.295, 5.376, 10.93], [10.845, 9.254, 12.044], [7.84, 1.761, 13.552], [9.715, 12.9, 11.533], [11.294, 11.48, 12.568], [10.781, 7.595, 8.611], [9.064, 8.192, 1.73], [11.065, 5.726, 12.652], [5.979, 7.274, 2.974]], "Te": [[0.381, 0.193, 8.378], [12.508, 0.872, 3.294], [6.011, 2.04, 8.853], [9.508, 2.527, 10.247], [13.519, 2.822, 11.561], [0.284, 10.3, 5.199], [4.332, 6.444, 9.812], [0.75, 10.839, 1.332], [11.032, 8.184, 6.165], [8.973, 12.696, 1.235], [4.218, 0.792, 12.393], [8.355, 8.252, 8.998], [0.011, 4.075, 5.47], [3.856, 8.351, 6.025], [11.459, 1.382, 6.632], [11.341, 5.111, 8.553], [2.102, 3.353, 9.434], [4.802, 9.047, 13.006], [5.177, 0.737, 2.8], [5.496, 5.428, 4.59], [1.817, 7.036, 2.785], [2.186, 2.609, 2.127], [6.688, 11.732, 4.608], [7.736, 2.802, 5.713], [2.888, 4.828, 13.337], [3.405, 12.492, 6.373], [3.346, 2.13, 5.893], [10.305, 4.723, 3.947], [5.361, 10.205, 9.113]]}}, "run_times": ["melt and quench on a learned NEP in LAMMPS, and an anneal on PET-MAD-S 1.6, 6 runs (100 atoms): 1,102 to 1,554 s each on 4 vCPUs (AMD EPYC).", "r²SCAN+rVV10 relaxation in VASP, 6 runs (100 atoms): 507 to 854 s each on 16 vCPUs (AMD EPYC, Intel Xeon).", "r²SCAN response to a field in VASP, with no result, 2 runs: 57 to 80 s each on 16 vCPUs (AMD EPYC).", "r²SCAN+rVV10 elastic constants in VASP, 6 runs (100 atoms): 737 to 1,215 s each on 16 vCPUs (AMD EPYC, Intel Xeon).", "HSE06 levels in VASP, 4 runs (100 atoms): 126 to 149 s each on 16 vCPUs (AMD EPYC).", "r²SCAN optical spectrum in VASP, 4 runs (100 atoms): 361 to 789 s each on 16 vCPUs (AMD EPYC, Intel Xeon).", "r²SCAN response to a field in VASP, 2 runs (100 atoms): 1,627 to 1,932 s each on 16 vCPUs (AMD EPYC, Intel Xeon).", "r²SCAN+rVV10 force constants in VASP, 2 runs (100 atoms): 588 to 713 s each on 16 vCPUs (AMD EPYC, Intel Xeon)."]}